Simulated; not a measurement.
{"material": "amorphous SiO₂/largely crystalline HfO₂ with an oxide layer of 50% Cs and 50% Nb", "family": "dipole layers between amorphous silica and largely crystalline hafnia", "design": {"dopant": "Cs", "codopant": "Nb", "share": 50}, "added_cations_1e14_per_cm2": {"Cs": 3.63, "Nb": 3.63}, "method": "Learned potentials made this structure. NEP89 quenched the two films, and PET-MAD relaxed them, and then, with every mass set to 25 u, melted the middle of the stack at 5000 K, held it at 3200 K for 4.5 ps, cooled it to 1400 K in 9 ps and then to 100 K, and relaxed it. r²SCAN at 500 eV (PAW, Γ point, dipole correction) then relaxed it for up to 12 steps, towards 0.12 eV/Å. Atoms tagged 0 stayed where the potentials put them, and those tagged 2 moved as one body. The undoped stacks' and crystalline oxides' values were calculated beforehand in the DFT code, with the same PAW files. A threshold shift is the vacuum step of a blank, which is the same stack with a layer of HfO₂, less this stack's.", "check_against_measurements": "This method missed its check: for six elements, differences between mean shifts were 0.32 V off, where 0.25 was allowed and predicting no change gives 0.44. That supports a large change's direction, and not its size. The other quantities are unchecked. No measured shift was compared for Cs. No measured shift was compared for Nb.", "limits": "There is no silicon channel, gate metal or fixed charge, and the layer was put at the interface by hand. The potentials have no explicit long-range electrostatics. PET-MAD's energies favour large dipoles more than r²SCAN's do, so it probably exaggerates differences between layers. The slab's free faces can set its gap. The melt's height is fixed by an assumed volume for each oxide, which the added thickness mostly repeats.", "note": "This is one small glass. Its step scatters from glass to glass by 0.6 to 1.2 V, depending on the layer, so only the mean of many is a prediction. A state's shares are as the DFT code divides it among the atoms, and another division would give other shares.", "zero_of_the_shifts": "The blank only adds HfO₂ to HfO₂, which should shift nothing, yet its vacuum step lies 0.26 ± 0.05 V from that of the stack with no layer, for an unknown cause. So the zero of these shifts is unsure by about that much, and those from the blank were mostly more negative than the measured ones.", "threshold_shift_of_all_cells_V": {"mean": -1.12, "standard_error": 0.103, "cells": 126, "mean_from_the_stack_with_no_layer": -0.86}, "r2SCAN": {"vacuum_step_hafnia_less_silica_eV": -0.664, "slab_gap_eV": 3.299, "highest_filled_state_shares": {"O": 0.93, "Si": 0.0, "Hf": 0.04, "Cs": 0.02, "Nb": 0.0}, "lowest_empty_state_shares": {"O": 0.32, "Si": 0.0, "Hf": 0.06, "Cs": 0.01, "Nb": 0.62}, "threshold_shift_V": -0.924, "largest_force_left_eV_per_angstrom": 1.202, "dopants": {"Cs": {"effective_coordination_number": 5.48, "oxygen_bond_angstrom": 3.023, "share_of_its_oxygens_on_Si": 0.3, "share_of_its_oxygens_on_Hf": 0.57}, "Nb": {"effective_coordination_number": 4.73, "oxygen_bond_angstrom": 1.926, "share_of_its_oxygens_on_Si": 0.05, "share_of_its_oxygens_on_Hf": 0.79}}, "Si_O_Si_bridges": 48, "oxygens_on_one_Si": 1, "O_O_bonds": 0}, "structure_from_the_learned_potentials": {"cell_angstrom": [10.5, 10.5, 30.0], "elements": "O Si O O Si O O O O O O O Si Si O O Si Si O O Si O O O O O O Si Si O Si Si O Si Si Si O Si O O O Si Si O O O O O Si Si O O Si Si O O O O O O Si O O O O Si O O O O Si O O O O Hf O O Hf O O O O O O O Hf O O O O O O Hf O O O O Hf O O O Hf Hf O O Hf Hf O O O O O O O O Hf O Hf O Hf Hf O Hf O Hf O Hf O Hf Hf O Hf O O Hf O Hf Hf O O Hf O Hf O Cs O O Nb O O Nb O Nb O Nb O O O O Cs O Cs Cs", "tags": "11101010001001110000010010011111101100010101111100010010000101001011001012222211221111222121212211221211112221111112122212222121211121212221121111111111111111111111", "positions_angstrom": [[4.538, 3.759, 10.211], [1.944, 8.102, 11.875], [10.005, 2.338, 11.137], [10.174, 3.996, 5.174], [6.027, 1.418, 11.758], [6.128, 1.006, 5.652], [5.706, 1.41, 10.176], [4.032, 7.667, 8.275], [0.287, 7.834, 7.49], [8.171, 8.088, 7.839], [5.31, 0.121, 12.416], [9.475, 1.37, 5.565], [5.433, 10.312, 6.546], [3.148, 4.063, 9.448], [9.92, 8.365, 9.77], [9.693, 10.446, 11.208], [9.619, 8.668, 8.24], [2.504, 10.096, 6.808], [2.319, 4.42, 5.552], [2.261, 8.677, 6.006], [0.765, 8.012, 5.945], [7.009, 6.929, 9.961], [1.303, 0.606, 6.435], [10.314, 9.224, 5.335], [8.091, 8.465, 11.662], [5.412, 8.695, 6.229], [7.575, 3.194, 5.476], [2.346, 5.198, 11.875], [4.697, 9.215, 11.831], [7.947, 6.398, 12.816], [7.018, 7.031, 11.648], [8.847, 1.235, 10.88], [10.257, 4.387, 9.771], [4.936, 7.294, 6.971], [5.025, 4.214, 11.709], [0.622, 3.388, 10.664], [6.409, 2.52, 7.778], [6.594, 1.3, 8.839], [6.242, 6.45, 7.418], [1.958, 2.945, 9.803], [8.523, 5.543, 8.398], [9.578, 8.846, 11.271], [10.264, 0.127, 6.219], [8.129, 1.269, 9.42], [2.582, 5.369, 10.265], [3.194, 8.968, 12.516], [6.01, 5.435, 11.754], [5.648, 7.958, 12.14], [9.132, 2.937, 5.882], [0.816, 5.0, 5.806], [6.099, 10.469, 8.029], [2.221, 8.056, 10.28], [6.217, 2.586, 6.153], [9.75, 4.507, 8.272], [2.098, 6.624, 12.55], [9.269, 3.171, 7.487], [0.504, 5.069, 7.404], [4.152, 6.164, 6.095], [0.719, 6.55, 5.242], [4.436, 9.382, 10.239], [3.755, 4.588, 6.325], [3.65, 4.542, 12.58], [2.544, 9.824, 8.4], [3.454, 4.271, 7.889], [0.401, 8.47, 12.179], [7.463, 6.754, 8.411], [5.559, 2.823, 12.422], [7.65, 1.42, 11.978], [3.888, 0.28, 6.405], [4.923, 3.544, 5.827], [3.314, 8.71, 9.283], [9.679, 10.195, 7.682], [1.1, 2.378, 19.113], [2.725, 2.471, 22.806], [10.499, 2.462, 23.001], [4.129, 7.712, 23.296], [2.757, 0.714, 24.757], [8.009, 0.714, 24.757], [4.987, 3.955, 18.991], [1.164, 9.312, 18.992], [10.493, 5.959, 23.005], [8.003, 4.213, 24.772], [0.446, 4.472, 17.501], [3.884, 0.704, 21.205], [6.495, 4.029, 20.724], [3.837, 2.154, 19.166], [9.376, 4.209, 23.296], [2.753, 4.211, 24.767], [0.318, 0.708, 24.816], [6.056, 7.519, 17.412], [2.717, 5.957, 22.809], [3.824, 4.283, 20.811], [7.966, 5.957, 22.811], [7.457, 5.825, 20.765], [7.976, 2.473, 22.811], [10.5, 9.457, 22.997], [1.35, 0.631, 20.844], [1.283, 7.79, 21.037], [1.467, 2.462, 24.388], [8.006, 7.71, 24.762], [6.334, 4.435, 17.27], [5.565, 7.717, 24.826], [2.432, 6.009, 20.741], [10.388, 0.693, 19.327], [0.064, 8.789, 15.266], [9.022, 4.26, 21.061], [4.129, 4.213, 23.296], [6.718, 2.465, 24.393], [5.246, 9.462, 23.004], [0.036, 0.348, 17.317], [9.082, 0.705, 21.114], [8.491, 5.968, 18.972], [6.266, 2.148, 19.0], [2.26, 7.719, 16.826], [0.865, 6.016, 19.338], [0.315, 7.71, 24.821], [1.99, 5.823, 17.529], [5.569, 0.713, 24.818], [9.381, 7.708, 23.293], [5.562, 4.213, 24.825], [7.709, 9.46, 20.718], [4.135, 0.715, 23.292], [2.754, 7.71, 24.763], [6.713, 5.962, 24.396], [5.25, 2.466, 23.003], [7.74, 2.441, 20.654], [5.242, 5.965, 23.01], [2.474, 9.427, 20.698], [2.724, 9.461, 22.808], [10.414, 4.017, 19.342], [10.312, 7.789, 19.588], [6.299, 9.687, 19.122], [1.466, 9.458, 24.388], [3.891, 7.746, 21.181], [7.976, 9.46, 22.809], [2.447, 2.451, 20.656], [0.312, 4.209, 24.822], [9.386, 0.71, 23.291], [6.716, 9.462, 24.39], [6.508, 0.725, 21.085], [9.035, 7.651, 21.149], [1.462, 5.957, 24.392], [5.87, 5.881, 19.301], [5.04, 7.83, 19.343], [10.202, 7.49, 17.506], [7.75, 10.254, 16.516], [2.572, 10.384, 16.128], [8.29, 6.27, 15.946], [10.087, 7.037, 15.739], [3.876, 9.628, 19.214], [3.299, 6.683, 19.033], [1.303, 9.41, 16.798], [1.32, 4.16, 20.879], [5.152, 0.688, 19.697], [9.07, 2.397, 19.129], [7.164, 6.028, 17.518], [3.504, 4.521, 17.659], [6.547, 7.745, 20.772], [0.947, 5.9, 15.42], [9.063, 9.44, 19.239], [1.912, 2.584, 15.757], [1.102, 4.147, 12.036], [4.482, 6.868, 14.686], [8.415, 3.933, 13.695]]}, "structure_after_r2SCAN": {"cell_angstrom": [10.5, 10.5, 30.0], "elements": "O Si O O Si O O O O O O O Si Si O O Si Si O O Si O O O O O O Si Si O Si Si O Si Si Si O Si O O O Si Si O O O O O Si Si O O Si Si O O O O O O Si O O O O Si O O O O Si O O O O Hf O O Hf O O O O O O O Hf O O O O O O Hf O O O O Hf O O O Hf Hf O O Hf Hf O O O O O O O O Hf O Hf O Hf Hf O Hf O Hf O Hf O Hf Hf O Hf O O Hf O Hf Hf O O Hf O Hf O Cs O O Nb O O Nb O Nb O Nb O O O O Cs O Cs Cs", "tags": "11101010001001110000010010011111101100010101111100010010000101001011001012222211221111222121212211221211112221111112122212222121211121212221121111111111111111111111", "positions_angstrom": [[4.563, 3.823, 10.189], [1.906, 8.122, 11.809], [10.009, 2.32, 11.136], [10.174, 3.996, 5.174], [5.967, 1.442, 11.732], [6.128, 1.006, 5.652], [5.668, 1.419, 10.151], [4.032, 7.667, 8.275], [0.287, 7.834, 7.49], [8.171, 8.088, 7.839], [5.295, 0.113, 12.396], [9.475, 1.37, 5.565], [5.433, 10.312, 6.546], [3.15, 4.062, 9.437], [9.915, 8.405, 9.774], [9.569, 10.449, 11.263], [9.619, 8.668, 8.24], [2.504, 10.096, 6.808], [2.319, 4.42, 5.552], [2.261, 8.677, 6.006], [0.765, 8.012, 5.945], [7.009, 6.886, 9.982], [1.303, 0.606, 6.435], [10.314, 9.224, 5.335], [8.083, 8.368, 11.652], [5.412, 8.695, 6.229], [7.575, 3.194, 5.476], [2.322, 5.224, 11.801], [4.688, 9.193, 11.813], [7.883, 6.465, 13.049], [7.011, 7.032, 11.691], [8.806, 1.265, 10.889], [10.264, 4.363, 9.768], [4.936, 7.294, 6.971], [5.052, 4.273, 11.688], [0.634, 3.359, 10.653], [6.409, 2.52, 7.778], [6.594, 1.3, 8.839], [6.242, 6.45, 7.418], [1.979, 2.924, 9.786], [8.523, 5.543, 8.398], [9.546, 8.854, 11.278], [10.264, 0.127, 6.219], [8.116, 1.287, 9.42], [2.554, 5.377, 10.198], [3.171, 8.965, 12.457], [6.136, 5.411, 11.756], [5.63, 7.931, 12.17], [9.132, 2.937, 5.882], [0.816, 5.0, 5.806], [6.099, 10.469, 8.029], [2.212, 8.051, 10.23], [6.217, 2.586, 6.153], [9.75, 4.507, 8.272], [1.944, 6.625, 12.439], [9.269, 3.171, 7.487], [0.504, 5.069, 7.404], [4.152, 6.164, 6.095], [0.719, 6.55, 5.242], [4.458, 9.357, 10.223], [3.755, 4.588, 6.325], [3.691, 4.713, 12.504], [2.544, 9.824, 8.4], [3.454, 4.271, 7.889], [0.404, 8.557, 12.137], [7.463, 6.754, 8.411], [5.49, 2.847, 12.395], [7.591, 1.475, 11.964], [3.888, 0.28, 6.405], [4.923, 3.544, 5.827], [3.319, 8.711, 9.27], [9.679, 10.195, 7.682], [-0.225, 2.092, 18.507], [1.38, 2.177, 22.195], [9.154, 2.168, 22.389], [2.784, 7.418, 22.685], [1.412, 0.42, 24.146], [6.664, 0.42, 24.146], [3.68, 3.664, 18.412], [-0.184, 8.997, 18.361], [9.148, 5.665, 22.394], [6.658, 3.919, 24.16], [-0.89, 4.101, 16.827], [2.541, 0.431, 20.608], [5.178, 3.715, 20.136], [2.509, 1.868, 18.56], [8.031, 3.915, 22.685], [1.408, 3.917, 24.155], [-1.027, 0.414, 24.204], [4.893, 7.308, 17.003], [1.371, 5.663, 22.198], [2.49, 3.981, 20.245], [6.621, 5.663, 22.199], [6.132, 5.527, 20.192], [6.63, 2.179, 22.199], [9.154, 9.163, 22.386], [0.025, 0.327, 20.21], [-0.083, 7.471, 20.37], [0.122, 2.168, 23.777], [6.66, 7.416, 24.15], [5.019, 4.115, 16.77], [4.219, 7.423, 24.215], [1.093, 5.73, 20.106], [9.074, 0.401, 18.701], [-1.212, 8.599, 14.607], [7.695, 3.94, 20.469], [2.784, 3.919, 22.684], [5.372, 2.171, 23.782], [3.9, 9.168, 22.393], [-1.241, 0.106, 16.7], [7.752, 0.413, 20.501], [7.234, 5.627, 18.426], [4.948, 1.835, 18.414], [0.947, 7.421, 16.228], [-0.457, 5.707, 18.656], [-1.031, 7.416, 24.21], [0.61, 5.534, 16.866], [4.224, 0.419, 24.207], [8.036, 7.414, 22.682], [4.217, 3.919, 24.214], [6.398, 9.163, 20.109], [2.79, 0.421, 22.681], [1.408, 7.416, 24.152], [5.368, 5.668, 23.785], [3.905, 2.172, 22.392], [6.417, 2.144, 20.041], [3.897, 5.671, 22.398], [1.108, 9.102, 20.072], [1.378, 9.167, 22.196], [9.083, 3.728, 18.698], [8.94, 7.474, 18.844], [4.977, 9.415, 18.57], [0.12, 9.164, 23.777], [2.537, 7.451, 20.592], [6.63, 9.166, 22.198], [1.115, 2.176, 20.042], [-1.034, 3.915, 24.211], [8.041, 0.416, 22.68], [5.37, 9.168, 23.779], [5.171, 0.441, 20.526], [7.712, 7.366, 20.501], [0.116, 5.663, 23.781], [4.534, 5.584, 18.783], [3.728, 7.543, 18.8], [8.818, 7.26, 16.746], [6.464, 10.054, 15.992], [1.314, 9.969, 15.534], [6.945, 5.878, 15.514], [8.685, 6.817, 14.821], [2.55, 9.34, 18.632], [1.983, 6.419, 18.422], [-0.055, 9.081, 16.171], [-0.02, 3.89, 20.242], [3.823, 0.399, 19.14], [7.74, 2.101, 18.494], [5.884, 5.717, 17.018], [2.163, 4.265, 17.11], [5.219, 7.458, 20.225], [-0.393, 5.702, 14.798], [7.724, 9.169, 18.604], [1.055, 2.177, 15.5], [1.158, 4.103, 12.008], [3.368, 7.163, 14.69], [7.957, 3.504, 14.187]]}, "run_times": ["melt and quench of 2 cells with the learned potential PET-MAD, 64 runs (164 atoms): 2,175 to 7,073 s each on 4 vCPUs (AMD EPYC, Intel Xeon).", "r²SCAN relaxation, 127 runs (164 atoms): 113 to 1,420 s each on 16 vCPUs (AMD EPYC, Intel Xeon).", "HSE06 single point, 4 runs (164 atoms): 481 to 994 s each on 16 vCPUs (AMD EPYC, Intel Xeon)."]}